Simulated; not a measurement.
{"formula": "FeTi2O5", "space_group": "Cmcm", "property": "surface energy and band edges", "of": {"face": "(1 0 0)", "termination": "half a plane of FeTi2O5, with FeTi2O5 at 1.87 Å beneath it as cut"}, "method": {"name": "r²SCAN+U (U = 2.5 eV on Fe and 1.4 eV on Ti) on a slab", "program": "dft", "known_error": "Magnets with a gap are untested, and on ten faces of other crystals ionisation energies were on average 0.8 eV too low in r²SCAN and 0.4 eV off in HSE06, and up to 1.7 and 1.1 too low. No slab in those tests had a U."}, "notes": ["The slab was started in the crystal's magnetic order, and no other was tried at the face.", "The moments are sizes, for each element's outermost atoms, however deep those lie. Each is within a sphere whose radius is about 0.4 of its atom's shortest bond, so a change in that bond at the face changes the value by that alone.", "The cut leaves half of one plane on each side, and a face that ends in a whole plane can have very different values.", "The cut breaks 8.0 Ti–O (1.94 Å) and 4.0 Fe–O (2.12 Å) bonds per nm², for the two new faces together.", "The slab is bare and stoichiometric. A learned potential (PET-OMat) chose its cut and starting positions, from which r²SCAN+U relaxed it, with its middle held. A reconstruction may have been missed.", "The remaining notes are on the crystal's structure and ground state.", "In our tests on oxides, the gap in r²SCAN with a U missed measured ones by 0.5 eV on average, and was about as often too wide as too narrow.", "r²SCAN+U can choose the wrong magnetic order, or give one to a crystal that really has none."], "caution": "Some of these results are doubtful; see the notes after them.", "values": {"surface_energy_J_per_m2": 0.92, "ionisation_energy_eV": 5.14, "electron_affinity_eV": 3.68, "gap_at_face_eV": 1.46, "tensile_surface_stress_averaged_over_directions_N_per_m": 2.1, "outer_atoms_move_out_from_slab_middle_A": {"O": {"least": -0.18, "greatest": 0.5}, "Fe": -0.12, "Ti": -0.12}, "moment_within_spheres_of_topmost_atoms_μB": {"Fe": 3.35}, "their_moment_within_spheres_in_the_crystal_μB": {"Fe": 3.4}}, "structure": {"cell": {"a": 3.738, "b": 9.823, "c": 10.126}, "sites": [["Fe", "4c", 0, 0.1923, 0.25], ["Ti", "8f", 0, 0.1337, 0.5665], ["O", "4c", 0, 0.7934, 0.25], ["O", "8f", 0, 0.0456, 0.1117], ["O", "8f", 0, 0.3138, 0.0583]], "relaxed_in": "r²SCAN+U (U = 2.5 eV on Fe and 1.4 eV on Ti)", "starting_structure": "a calculated one from the Materials Project", "slab": {"atoms": 288, "thickness_A": 16.8, "surface_cell": {"a": 10.13, "b": 19.65, "gamma": 90.0}}}, "ground_state": {"method": "r²SCAN+U", "program": "dft", "energy_above_hull_meV_per_atom": 2, "magnetic_order": "antiferromagnetic"}, "notes_on_the_results": {"notes": ["HSE06 wasn't run on this slab, and so gives no band edges, but it gives the crystal a gap of 1.96 eV.", "In the slab's middle, the orbitals that have a U started from the crystal's own filling. Near its faces they went on from a thinner slab's, which had started from that too. The free atoms were slightly shaken. Some or all of the outer Fe ions ended in another filling than the crystal's. The outer ions' other fillings weren't searched, and one may lie lower.", "Another cut of this face gives 0.91 J/m²."]}, "run_times": {"this_property": ["The learned potential PET-OMat, first guess at the structure, which DFT may not use (32 atoms): 8 s on 4 vCPUs (Intel Xeon).", "The learned potential PET-OMat, screening and relaxations of candidate slabs, 5 runs: from 12 s (at most 96 atoms) to 7.2 min (at most 200 atoms, 6 faces) on 16 vCPUs (AMD EPYC), summing to 18 min.", "r²SCAN+U relaxation in a fixed cell, 9 runs (spin-polarised): from 77 s (32 atoms, 36 k-points, 6 steps) to 25 min (192 atoms, 2 k-points, cell with vacuum, 10 steps) on 16 vCPUs (AMD EPYC), summing to 1.9 h.", "r²SCAN+U relaxation in a fixed cell, 2 runs (288 atoms, 2 k-points, spin-polarised, cell with vacuum): 9.6 min (6 steps) and 11 min (9 steps) on 32 vCPUs (AMD EPYC).", "r²SCAN+U single point, 12 runs (spin-polarised): from 12 s (32 atoms, 36 k-points) to 10 min (96 atoms, 12 k-points, cell with vacuum) on 16 vCPUs (AMD EPYC), summing to 36 min.", "r²SCAN+U single point, 3 runs (spin-polarised, cell with vacuum): from 6.8 min (192 atoms, 8 k-points) to 16 min (288 atoms, 4 k-points) on 32 vCPUs (AMD EPYC), summing to 32 min.", "r²SCAN+U single point with band energies, 3 runs (spin-polarised, cell with vacuum): from 13 min (192 atoms, 8 k-points, bands at 17 k-points) to 29 min (288 atoms, 4 k-points, bands at 10 k-points) on 32 vCPUs (AMD EPYC), summing to 63 min.", "r²SCAN+U single point with band energies, 2 runs (spin-polarised): 8 s (32 atoms, 24 k-points, bands at 1 k-point) and 5.3 min (96 atoms, 12 k-points, bands at 29 k-points, cell with vacuum) on 16 vCPUs (AMD EPYC).", "HSE06 single point with band energies (32 atoms, 24 k-points, bands at 1 k-point, spin-polarised): 63 s on 16 vCPUs (AMD EPYC).", "HSE06 single point, with its SCF unconverged (128 atoms, 3 k-points, spin-polarised, cell with vacuum): 87 min on 32 vCPUs (Intel Xeon).", "HSE06 single point, with its SCF unconverged (64 atoms, 6 k-points, spin-polarised, cell with vacuum): 16 min on 16 vCPUs (AMD EPYC).", "HSE06 single point, out of memory (128 atoms, 3 k-points, spin-polarised, cell with vacuum): 21 s on 16 vCPUs (AMD EPYC).", "HSE06 single point (64 atoms, 6 k-points, spin-polarised, cell with vacuum): 17 h on 16 vCPUs (AMD EPYC).", "Together these used 433 vCPU-hours.", "These runs were for 4 cuts of its faces together."]}}